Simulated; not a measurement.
{"material": "amorphous Zn₀.₈Ta₀.₂O₁.₃ on monolayer WS₂", "family": "amorphous insulators on monolayer channels", "design": {"channel": "WS2", "host": "Zn", "guest": "Ta", "share": 0.2, "nitrogen": 0}, "what": "one cell of amorphous Zn₀.₈Ta₀.₂O₁.₃", "formula": "Ta10Zn40O65", "method": "Quenched from the melt with the learned potential PET-MAD, which also gave the vibrations, and relaxed with its cell in r²SCAN (our DFT code). The gap with vibrations is from one snapshot, so its difference from the gap at rest is noisy. A gap is at Γ. It passes over one filled level for every 20 anions, and up to as many empty ones that are spread over fewer than ten atoms. The optical permittivity is from r²SCAN in VASP.", "check_against_measurements": {"summary": "This method failed its check, against 20 barriers for holes by photoemission on MoS₂ and WS₂ of one or more layers. A change of insulator was 1.31 eV off (root mean square), where 0.5 was allowed and predicting no change gives 1.28. The values were 1.0 eV off, and the worst, one each of TiO₂ and ZnO, 2.5 eV. Three changes of channel on silica were 0.95 eV off, against 0.57. Six conduction edges by internal photoemission were from 0.4 eV too low to 1.4 eV too high. These figures are from before hydrogen was tethered to the anions in the melt. The channel's gap, which the barrier for electrons subtracts, is unchecked, as are the density, the permittivity and the bonds.", "properties": {}}, "caveats": ["By our own rule, a cell is partly crystallised if its cations' strongest Bragg peak is over half a perfect crystal's. Glassy ones have 0.15 to 0.4 of it, and some lie between.", "The hybrid's gaps of these glasses can miss those of real films by about 2 eV either way. Silica's is 9.9 eV against a measured 8.9 (Afanas'ev and Stesmans, 2000)."], "quench_ps": 15.9, "partly_crystallised": false, "density_g_cm3": 6.154, "optical_permittivity_zz": 3.92, "gap_ev": {"r2scan": 2.402, "hse06": 3.628, "dielectric_dependent_pbe0": 4.414, "dielectric_dependent_pbe0_with_vibrations": 4.339}, "cations": {"Ta": {"anions_around": 5.7, "median_bond_angstrom": 1.936}, "Zn": {"anions_around": 4.0, "median_bond_angstrom": 1.98}}, "largest_force_left_ev_angstrom": 0.033, "structure_from_learned_potential": {"lattice_angstrom": [[11.418, 0.0, 0.0], [0.0, 11.418, 0.0], [0.0, 0.0, 11.418]], "sites_fractional": [["Ta", 0.0911, 0.9547, 0.8939], ["O", 0.4367, 0.7686, 0.5713], ["O", 0.71, 0.3588, 0.8248], ["O", 0.293, 0.5157, 0.5249], ["O", 0.3763, 0.6596, 0.9355], ["O", 0.5154, 0.1157, 0.7669], ["Ta", 0.8259, 0.0101, 0.9969], ["Ta", 0.5679, 0.7474, 0.688], ["O", 0.7257, 0.743, 0.7456], ["Zn", 0.5011, 0.5477, 0.885], ["O", 0.2174, 0.7192, 0.349], ["O", 0.0666, 0.3297, 0.3891], ["Zn", 0.3014, 0.8594, 0.279], ["Zn", 0.6731, 0.0461, 0.717], ["Zn", 0.2857, 0.2789, 0.8772], ["O", 0.2826, 0.2543, 0.7122], ["O", 0.0369, 0.5742, 0.4158], ["Zn", 0.3581, 0.1534, 0.3789], ["Zn", 0.6464, 0.8783, 0.1747], ["O", 0.5037, 0.8185, 0.8266], ["Zn", 0.339, 0.3614, 0.5952], ["Ta", 0.2809, 0.0892, 0.1262], ["O", 0.1968, 0.9604, 0.1955], ["O", 0.481, 0.1072, 0.4952], ["Ta", 0.4379, 0.4367, 0.3347], ["Zn", 0.5744, 0.497, 0.5918], ["O", 0.9788, 0.1423, 0.5261], ["O", 0.333, 0.7687, 0.1349], ["O", 0.3831, 0.9988, 0.0074], ["O", 0.8904, 0.6271, 0.0831], ["O", 0.0823, 0.9112, 0.4493], ["O", 0.8995, 0.7525, 0.5309], ["Zn", 0.3686, 0.1172, 0.688], ["O", 0.1621, 0.549, 0.8088], ["Zn", 0.7303, 0.2435, 0.9503], ["Zn", 0.6523, 0.7565, 0.9261], ["O", 0.0335, 0.3572, 0.1116], ["O", 0.2128, 0.1098, 0.4602], ["O", 0.9282, 0.497, 0.8743], ["Zn", 0.0043, 0.5118, 0.0534], ["Zn", 0.8236, 0.8514, 0.3971], ["O", 0.152, 0.0825, 0.9857], ["Zn", 0.5733, 0.2433, 0.5321], ["O", 0.9466, 0.0598, 0.8813], ["O", 0.7484, 0.996, 0.405], ["O", 0.7126, 0.1872, 0.6077], ["Zn", 0.1939, 0.3422, 0.1719], ["Ta", 0.4625, 0.9395, 0.5224], ["O", 0.5472, 0.8318, 0.052], ["O", 0.461, 0.6016, 0.3531], ["Ta", 0.0737, 0.1625, 0.3908], ["Zn", 0.028, 0.9307, 0.2188], ["Zn", 0.543, 0.2913, 0.8026], ["Zn", 0.9069, 0.2892, 0.1889], ["O", 0.6394, 0.6474, 0.5411], ["Zn", 0.7865, 0.3225, 0.6753], ["O", 0.4346, 0.8911, 0.3706], ["O", 0.1116, 0.0053, 0.7375], ["Zn", 0.1674, 0.9737, 0.5772], ["Zn", 0.3466, 0.6745, 0.4661], ["Zn", 0.6192, 0.6601, 0.3669], ["O", 0.1532, 0.5967, 0.0437], ["Zn", 0.8181, 0.076, 0.528], ["O", 0.1217, 0.3241, 0.8937], ["O", 0.9721, 0.0856, 0.2797], ["O", 0.4059, 0.1034, 0.2266], ["O", 0.5137, 0.5937, 0.7237], ["O", 0.3974, 0.4145, 0.9135], ["O", 0.9405, 0.276, 0.7441], ["O", 0.6436, 0.5925, 0.9557], ["O", 0.7702, 0.5625, 0.3469], ["O", 0.2715, 0.4738, 0.253], ["O", 0.8643, 0.1943, 0.0421], ["O", 0.7924, 0.2683, 0.2984], ["O", 0.8383, 0.9882, 0.6772], ["Zn", 0.7637, 0.508, 0.8938], ["Zn", 0.9641, 0.1058, 0.7075], ["O", 0.3524, 0.3189, 0.4195], ["Zn", 0.7892, 0.1009, 0.2846], ["Zn", 0.5202, 0.0708, 0.9339], ["Zn", 0.9203, 0.7591, 0.993], ["O", 0.07, 0.4464, 0.6281], ["O", 0.7459, 0.0138, 0.1451], ["Zn", 0.1868, 0.5789, 0.6445], ["Zn", 0.2707, 0.5218, 0.9444], ["O", 0.501, 0.3919, 0.1977], ["O", 0.5756, 0.3952, 0.4315], ["O", 0.5624, 0.2345, 0.9715], ["O", 0.6015, 0.9128, 0.6121], ["O", 0.2227, 0.8476, 0.9185], ["O", 0.9605, 0.7906, 0.2967], ["O", 0.7806, 0.8535, 0.9679], ["O", 0.9995, 0.8018, 0.843], ["Ta", 0.0643, 0.7452, 0.4464], ["Zn", 0.2371, 0.6354, 0.1894], ["O", 0.5067, 0.3537, 0.6493], ["O", 0.1474, 0.729, 0.5873], ["Zn", 0.1332, 0.697, 0.887], ["O", 0.1814, 0.1873, 0.2371], ["Zn", 0.846, 0.6658, 0.2374], ["O", 0.8118, 0.4371, 0.5498], ["Zn", 0.8697, 0.8239, 0.699], ["Zn", 0.1757, 0.4726, 0.3995], ["Zn", 0.0297, 0.2111, 0.9876], ["Ta", 0.3927, 0.8147, 0.9889], ["O", 0.2998, 0.25, 0.0492], ["O", 0.3318, 0.9692, 0.6197], ["O", 0.9837, 0.921, 0.0476], ["O", 0.7033, 0.0628, 0.8973], ["Ta", 0.0327, 0.407, 0.7842], ["Zn", 0.8061, 0.6101, 0.5168], ["O", 0.7082, 0.7761, 0.2853], ["Zn", 0.9692, 0.4291, 0.4908], ["Zn", 0.7406, 0.4012, 0.3792], ["Zn", 0.456, 0.3265, 0.0563]]}, "structure_after_r2scan": {"lattice_angstrom": [[11.399, -0.063, 0.068], [-0.063, 11.478, -0.012], [0.068, -0.012, 11.27]], "sites_fractional": [["Ta", 0.0885, 0.9555, 0.8935], ["O", 0.4472, 0.7745, 0.5535], ["O", 0.711, 0.3585, 0.8287], ["O", 0.2974, 0.5147, 0.5279], ["O", 0.3708, 0.6619, 0.9329], ["O", 0.5164, 0.1139, 0.7667], ["Ta", 0.8206, 0.0044, 0.0037], ["Ta", 0.5683, 0.7507, 0.686], ["O", 0.7227, 0.7417, 0.7429], ["Zn", 0.4946, 0.5502, 0.8797], ["O", 0.2248, 0.724, 0.3532], ["O", 0.0641, 0.3305, 0.3887], ["Zn", 0.3139, 0.8594, 0.2796], ["Zn", 0.6763, 0.0479, 0.7201], ["Zn", 0.2876, 0.2792, 0.8734], ["O", 0.2857, 0.2458, 0.7086], ["O", 0.0465, 0.5737, 0.4119], ["Zn", 0.3598, 0.1565, 0.3805], ["Zn", 0.61, 0.889, 0.2084], ["O", 0.5032, 0.82, 0.8283], ["Zn", 0.3412, 0.3583, 0.5954], ["Ta", 0.2796, 0.09, 0.1253], ["O", 0.2024, 0.9609, 0.2032], ["O", 0.4908, 0.1101, 0.4857], ["Ta", 0.4404, 0.4372, 0.3299], ["Zn", 0.568, 0.4998, 0.5923], ["O", 0.9788, 0.1402, 0.5279], ["O", 0.3296, 0.7673, 0.1345], ["O", 0.3799, 0.9998, 0.0059], ["O", 0.8807, 0.6249, 0.0768], ["O", 0.0878, 0.9073, 0.4502], ["O", 0.9004, 0.7511, 0.5326], ["Zn", 0.374, 0.1111, 0.6815], ["O", 0.16, 0.5482, 0.8126], ["Zn", 0.7321, 0.2411, 0.9528], ["Zn", 0.645, 0.7551, 0.9418], ["O", 0.0304, 0.3599, 0.1121], ["O", 0.2112, 0.1133, 0.4577], ["O", 0.9259, 0.4929, 0.8756], ["Zn", 0.9988, 0.513, 0.0538], ["Zn", 0.823, 0.8504, 0.394], ["O", 0.1486, 0.0818, 0.9894], ["Zn", 0.5789, 0.247, 0.5316], ["O", 0.9445, 0.0548, 0.8828], ["O", 0.74, 0.9913, 0.4073], ["O", 0.7152, 0.188, 0.6084], ["Zn", 0.1916, 0.3434, 0.1676], ["Ta", 0.4805, 0.9415, 0.5056], ["O", 0.5411, 0.8373, 0.0598], ["O", 0.4637, 0.6001, 0.349], ["Ta", 0.0722, 0.1647, 0.3889], ["Zn", 0.0325, 0.9288, 0.2233], ["Zn", 0.5474, 0.2875, 0.8028], ["Zn", 0.9052, 0.2885, 0.1914], ["O", 0.6406, 0.6455, 0.541], ["Zn", 0.7898, 0.323, 0.6773], ["O", 0.4691, 0.8973, 0.3424], ["O", 0.1167, 0.0073, 0.7363], ["Zn", 0.1731, 0.9784, 0.5739], ["Zn", 0.3498, 0.6707, 0.4656], ["Zn", 0.6229, 0.6564, 0.3648], ["O", 0.148, 0.5987, 0.0489], ["Zn", 0.8179, 0.0747, 0.5261], ["O", 0.1227, 0.3213, 0.8926], ["O", 0.9689, 0.0811, 0.2835], ["O", 0.4054, 0.1121, 0.224], ["O", 0.4991, 0.6018, 0.7178], ["O", 0.3924, 0.4176, 0.9154], ["O", 0.9405, 0.2735, 0.7473], ["O", 0.6368, 0.5909, 0.9545], ["O", 0.7743, 0.5615, 0.3469], ["O", 0.2741, 0.4725, 0.2501], ["O", 0.8635, 0.1904, 0.0464], ["O", 0.7929, 0.2645, 0.3059], ["O", 0.8386, 0.9871, 0.6763], ["Zn", 0.7619, 0.5092, 0.8987], ["Zn", 0.9646, 0.1048, 0.7078], ["O", 0.3506, 0.321, 0.4174], ["Zn", 0.7858, 0.098, 0.2848], ["Zn", 0.5212, 0.0702, 0.9364], ["Zn", 0.9174, 0.7592, 0.9921], ["O", 0.0726, 0.4424, 0.6274], ["O", 0.7332, 0.009, 0.1489], ["Zn", 0.1892, 0.5763, 0.6465], ["Zn", 0.2667, 0.5228, 0.951], ["O", 0.5091, 0.3955, 0.1927], ["O", 0.5749, 0.3966, 0.4308], ["O", 0.5619, 0.2335, 0.9729], ["O", 0.6044, 0.9164, 0.613], ["O", 0.2195, 0.8491, 0.9206], ["O", 0.9621, 0.7878, 0.2985], ["O", 0.7782, 0.8518, 0.9615], ["O", 0.9993, 0.8024, 0.8418], ["Ta", 0.0654, 0.7439, 0.4514], ["Zn", 0.2326, 0.6366, 0.1945], ["O", 0.508, 0.3546, 0.6519], ["O", 0.1436, 0.7253, 0.5945], ["Zn", 0.1342, 0.6987, 0.8865], ["O", 0.1746, 0.1878, 0.2331], ["Zn", 0.8438, 0.6693, 0.2341], ["O", 0.8133, 0.4386, 0.5518], ["Zn", 0.8689, 0.8246, 0.7014], ["Zn", 0.1809, 0.4661, 0.4018], ["Zn", 0.0283, 0.2101, 0.989], ["Ta", 0.3903, 0.8163, 0.9872], ["O", 0.2983, 0.2499, 0.0474], ["O", 0.3422, 0.9689, 0.5967], ["O", 0.9794, 0.9199, 0.0522], ["O", 0.7029, 0.0627, 0.9003], ["Ta", 0.033, 0.4054, 0.7858], ["Zn", 0.8062, 0.6098, 0.5194], ["O", 0.7073, 0.7761, 0.283], ["Zn", 0.9696, 0.4349, 0.489], ["Zn", 0.7421, 0.4016, 0.3801], ["Zn", 0.4539, 0.327, 0.0551]]}, "run_times": ["r²SCAN and HSE06 on the channel in our DFT code, 2 runs (3 to 12 atoms): 22 to 28 s each on 16 vCPUs (AMD EPYC, Intel Xeon).", "melt, quench and vibrations of the glass with PET-MAD, 6 runs (115 atoms): 2,824 to 3,117 s each on 4 vCPUs (AMD EPYC).", "r²SCAN relaxation of the glass in our DFT code, 6 runs (115 atoms): 147 to 1,244 s each on 16 vCPUs (AMD EPYC, Intel Xeon).", "levels of the glass in our DFT code, once with HSE06 and twice with dielectric-dependent PBE0, 6 runs (115 atoms): 307 to 850 s each on 16 vCPUs (AMD EPYC, Intel Xeon).", "melt and quench of the film with PET-MAD, 16 runs (150 atoms): 2,291 to 3,642 s each on 4 vCPUs (AMD EPYC).", "relaxation of the sheet on the film with PET-MAD and D3, 16 runs (186 atoms): 314 to 884 s each on 4 vCPUs (AMD EPYC, Intel Xeon).", "r²SCAN+rVV10 relaxation of the stack in our DFT code, 16 runs (186 atoms): 72 to 226 s each on 16 vCPUs (AMD EPYC, Intel Xeon)."]}